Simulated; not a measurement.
{"formula": "Rb2PdF6", "space_group": "Fm-3m", "property": "effective masses", "method": {"name": "r²SCAN without spin–orbit coupling or phonons, as the bare bands' conductivity masses, averaged over each edge's carriers at 300 K", "program": "The DFT code and BoltzTraP2 26.3.1"}, "notes": ["The distance to the next band is the least at one k-point, among the states within 0.1 eV of the edge.", "The remaining notes are on the crystal's structure and ground state.", "In our tests on compounds of Rh, Ir, Pd, Pt or Au with oxygen or a halogen, the gap in r²SCAN was typically 30 to 50% narrower than HSE06's, which may itself be too wide."], "caution": "Some of these results are doubtful; see the notes after them.", "structure": {"cell": {"a": 8.538}, "sites": [["Rb", "8c", 0.25, 0.25, 0.25], ["Pd", "4a", 0, 0, 0], ["F", "24e", 0.2246, 0, 0]], "relaxed_in": "r²SCAN", "starting_structure": "a calculated one from the Materials Project"}, "values": {"electron_mass_mₑ": 3.3, "electron_density_of_states_mass_mₑ": 6.0, "effective_density_of_conduction_states_at_300_K_per_cm3": 3.6e+20, "conduction_bottom_at": "X", "distance_to_the_next_conduction_band_eV": 0.19, "hole_mass_mₑ": 18, "hole_density_of_states_mass_mₑ": 36, "effective_density_of_valence_states_at_300_K_per_cm3": 5.5e+21, "valence_top_at": "X", "distance_to_the_next_valence_band_eV": 0.0}, "ground_state": {"method": "r²SCAN", "program": "dft", "energy_above_hull_meV_per_atom": 0, "magnetic_order": "none"}, "notes_on_the_results": {"notes": ["Two bands meet at the valence top."], "on_the_method": {"known_error": "We have no test on bands as narrow as its electrons' and holes', whose masses depend strongly on the functional, and whose real carriers often hop as small polarons."}}, "run_times": {"this_property": ["r²SCAN single point with band energies, 4 runs (9 atoms, 4×4×4 k-mesh): from 4 s (bands at 20 k-points) to 7 s (bands at 89 k-points) on 4 vCPUs (AMD EPYC), summing to 22 s.", "r²SCAN single point with band energies, 2 runs (9 atoms, 4×4×4 k-mesh, bands at 320 k-points): 7 to 10 s each on 16 vCPUs (AMD EPYC).", "BoltzTraP2, band interpolation and Boltzmann transport (9 atoms, 5 bands, 109 irreducible k-points): 7 s on 4 vCPUs (AMD EPYC).", "Together these used 6.5 vCPU-minutes."]}}